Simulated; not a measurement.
{"formula": "BaMg11", "space_group": "I4_1/amd", "property": "Bader charges", "method": {"name": "r²SCAN, with Bader's analysis of an all-electron density by linearised augmented plane waves (LAPW), on the structure that was relaxed by PAW", "program": "The DFT code, after a first analysis in the DFT code", "known_error": "LAPW is used since a first analysis by PAW showed a very flat density between the atoms. There a small change of the density can create, remove or multiply the electrons outside the atoms, and the DFT code warns that even a small error or strain can change an atom's charge by over 1 e. We give no figure for LAPW's own error, and these values are for one functional, one volume and one k-mesh, and for its default basis. A larger basis can still change or remove a faint maximum."}, "notes": ["Sites are numbered by element in the order of the structure's list, and are given only where an element's atoms differ by 0.05 e or more.", "A Bader charge is not an oxidation state: in a salt it's usually smaller, and in an alloy it also counts how the atoms share the space.", "Our own script averages the atoms' charges, and gives any maximum of the density on a bond between two like atoms of a non-metal or metalloid to those atoms.", "Electrons between the atoms, as in an electride, count as an atom's unless the density has a maximum there."], "structure": {"origin_choice": 2, "cell": {"a": 12.467, "c": 8.034}, "sites": [["Ba", "4a", 0, 0.75, 0.125], ["Mg", "4b", 0, 0.25, 0.375], ["Mg", "8d", 0, 0, 0.5], ["Mg", "32i", 0.1243, 0.0445, 0.1838]], "relaxed_in": "r²SCAN", "starting_structure": "a calculated one from the Alexandria database"}, "values": {"mean_charges_e": {"Ba": 1.13, "Mg": -0.1}, "charges_of_unlike_sites_e": {"Mg1": 0.5, "Mg2": -1.5, "Mg3": 0.17}, "mean_basin_volumes_Å3": {"Ba": 32.6, "Mg": 25.4}}, "ground_state": {"method": "r²SCAN", "program": "dft", "energy_above_hull_meV_per_atom": 0, "magnetic_order": "none"}, "notes_on_the_results": {"notes": ["LAPW finds no maxima of the density that belong to no atom, but a small change of the density could create some.", "A run by PAW on the same build, with a cutoff of 700 eV, has no electrons outside the atoms, and the same charges within 0.03 e."]}, "run_times": {"this_property": ["r²SCAN single point with Bader charges (24 atoms, 160 k-points): 31 s on 16 vCPUs (AMD EPYC).", "r²SCAN all-electron LAPW single point with Bader charges (24 atoms, 160 k-points): 2.2 min on 4 vCPUs (Intel Xeon).", "r²SCAN single point with Bader charges (24 atoms, 160 k-points, 700 eV cutoff): 2.0 min on 4 vCPUs (Intel Xeon).", "Together these used 25 vCPU-minutes."]}}